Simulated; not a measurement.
{"formula": "PbCd2Br6", "space_group": "C2/m", "property": "orbital make-up of the electronic states", "method": {"name": "r²SCAN+rVV10, with Löwdin's projections of the states", "program": "our DFT code", "known_error": "In our tests on 61 crystals, our DFT code and VASP agreed within 0.05 eV on a centre and 1 point on a share nine times in ten, but another choice of orbitals often changes a share by 10 to 60% of itself, and typically moves a centre by 0.1 eV, or by 0.3 for an early metal's d and 0.7 for a metal's p."}, "notes": ["Our DFT code projects the states on free atoms' orbitals, made orthogonal by Löwdin's method, and our own script averages over energy, so counts and shares are approximate.", "A shell's centre is the mean energy of the middle 80% of its filled states, over all its element's atoms, and its marks are the means around their 10% and 90% points. Its count includes its share of the bonds, so a formally empty shell has one too.", "In our tests against measurement (in arXiv:1505.05245 and arXiv:2007.11150), r²SCAN put the d states of Zn and Cd 1.6 to 3.2 eV too high.", "Energies are from the valence-band top, and states are counted down to −17 eV. A shell may have gaps between its marks, so its centre is a mean and needn't be a level. Weight in a distant band can pull a mark far out, and the centre too.", "The shares of the highest filled and the lowest empty state are means over any states that are degenerate with them. Those within 0.3 eV can differ, since a flatter band nearby can outweigh that state.", "These states are calculated without spin–orbit coupling, which would split Br 4p and Pb 6p.", "The remaining notes are on the crystal's structure and ground state.", "Without spin–orbit coupling, the gap in r²SCAN+rVV10 of a halide of Tl or Pb is typically about 10% too narrow."], "caution": "Some of these results are doubtful; see the notes after them.", "values": {"filled_shells": {"Pb 6s": {"electrons_per_atom": 2.0, "centre_eV": -6.42, "lower_mark_eV": -8.1, "upper_mark_eV": -0.4}, "Pb 6p": {"electrons_per_atom": 1.4, "centre_eV": null, "lower_mark_eV": null, "upper_mark_eV": -1.7}, "Cd 4d": {"electrons_per_atom": 10.0, "centre_eV": -7.56, "lower_mark_eV": -7.7, "upper_mark_eV": -7.4}, "Br 4p": {"electrons_per_atom": 5.5, "centre_eV": -1.9, "lower_mark_eV": -3.7, "upper_mark_eV": -0.8}}, "shares_within_0.3_eV_of_the_valence_band_top_percent": {"Br 4p": 81, "Pb 6s": 17, "the rest": 1}, "shares_within_0.3_eV_of_the_conduction_band_bottom_percent": {"Br 4p": 24, "Pb 6p": 4, "the rest": 71}, "shares_of_the_highest_filled_state_percent": {"Br 4p": 81, "Pb 6s": 17, "the rest": 1}, "shares_of_the_lowest_empty_state_percent": {"Br 4p": 24, "the rest": 76}}, "structure": {"cell": {"a": 17.142, "b": 4.09, "c": 8.072, "beta": 99.1}, "sites": [["Pb", "2a", 0, 0, 0], ["Cd", "4i", 0.3301, 0, 0.6578], ["Br", "4i", 0.1669, 0, 0.5796], ["Br", "4i", 0.1774, 0, 0.1074], ["Br", "4i", 0.4942, 0, 0.7249]], "relaxed_in": "r²SCAN+rVV10", "starting_structure": "a calculated one from the Alexandria database"}, "ground_state": {"method": "r²SCAN+rVV10", "program": "our DFT code", "energy_above_hull_meV_per_atom": 26, "magnetic_order": "none"}, "notes_on_the_results": {"notes": ["Part of Pb 6p lies far down, among the s bands, which pull its lower mark down to −14.2 eV, and can pull its centre too, which comes out at −4.04 eV, so neither is given as a value.", "The rest of the states lies in shells that aren't named, such as most elements' outer s, or in no orbital, as between the atoms. At the conduction-band bottom it is so large that the named shells are a poor description. Most metals' empty p shells aren't projected on, so their neighbours' counts and shares take in part of that weight."]}, "run_times": {"this_property": ["Our DFT code, r²SCAN+rVV10 single point with density of states (9 atoms, 196 k-points, 1,372-point k-mesh for the density of states): 54 s on 16 vCPUs (Intel Xeon)."]}}